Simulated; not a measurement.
{"formula": "CsPb2CrBr8", "space_group": "P-1", "property": "magnetic ground state among collinear orders", "method": {"name": "r²SCAN+U+rVV10 (U = 1 eV on Cr)", "program": "dft", "known_error": "On oxides and halides with a U in our tests, it told rightly whether a magnet has a net moment or is an antiferromagnet in 158 of 184, missed measured ordered moments by 0.3 μB on average, and gave an order to 10 of 11 that really have none. Its competing phases and elements may have used any of our builds. Put on one zero, their energies agreed within 0.13 meV per atom in nine of ten, but about one magnetic run in fifty ended in another state."}, "notes": ["The moments are spins alone, and a site's is that within a sphere whose radius is about 0.4 of its atom's shortest bond.", "The values with spin–orbit coupling rest on a further run, with no atom moved and the spins started along c. All the others leave it out.", "In our tests on five chlorides and bromides, the gap in r²SCAN with a U was up to 1.5 eV too narrow."], "caution": "Some of these results are doubtful; see the notes after them.", "structure": {"cell": {"a": 7.05, "b": 7.022, "c": 8.413, "alpha": 71.96, "beta": 91.63, "gamma": 91.91}, "sites": [["Cs", "1a", 0, 0, 0], ["Pb", "2i", 0.4589, 0.4838, 0.2641], ["Cr", "1g", 0, 0.5, 0.5], ["Br", "2i", 0.0306, 0.4443, 0.2186], ["Br", "2i", 0.2524, 0.7734, 0.4222], ["Br", "2i", 0.2458, 0.2401, 0.6167], ["Br", "2i", 0.4811, 0.7849, 0.9377]], "relaxed_in": "r²SCAN+U+rVV10 (U = 1 eV on Cr)", "starting_structure": "a calculated one from the Alexandria database"}, "values": {"magnetic_order": "antiferromagnetic", "kind_of_order_is_decided_in_this_method": true, "net_moment_μB_per_formula_unit": 0.0, "site_moments_μB": {"Cr": [2.9, -2.9]}, "with_spin_orbit": {"sizes_of_spin_moments_μB": {"Cr": 2.9}}, "without_it_on_the_same_k_points": {"sizes_of_spin_moments_μB": {"Cr": 2.9}}, "list_of_orders": [{"order": "the ground state's order (spins opposed in all of the Cr–Cr pairs at 7.02 Å, all at 7.05 Å and all at 8.41 Å)", "energy_meV_per_magnetic_atom": -2.0}, {"order": "spins opposed in none of the Cr–Cr pairs at 7.02 Å, all at 7.05 Å and all at 8.41 Å", "energy_meV_per_magnetic_atom": -1.9}, {"order": "spins opposed in all of the Cr–Cr pairs at 7.02 Å, all at 7.05 Å and none at 8.41 Å", "energy_meV_per_magnetic_atom": -1.3}, {"order": "spins opposed in none of the Cr–Cr pairs at 7.02 Å, all at 7.05 Å and none at 8.41 Å", "energy_meV_per_magnetic_atom": -1.2}, {"order": "parallel spins", "energy_meV_per_magnetic_atom": 0}]}, "ground_state": {"method": "r²SCAN+U+rVV10", "program": "dft", "energy_above_hull_meV_per_atom": 22}, "notes_on_the_results": {"notes": ["By their coarse meshes of k-points, the list's energies can be several meV off.", "Spins are opposed in all of the Cr–Cr pairs at 7.02 Å and in all at 7.05 Å. The spins form alternating (−1 1 1) layers, 4.7 Å apart. With its spins parallel, the net moment is 3.00 μB per formula unit, which counts the spin outside the spheres too.", "This is the lowest state found from 13 collinear starts. The list's distances and energies, per Cr, are from rougher runs with fewer k-points, on the structure relaxed from parallel spins. With the full k-points, and relaxed only where that promised a gain, this state lies 2.0 meV per Cr below parallel spins. Relaxing this order promised next to no gain, so its structure is the one to which the parallel start relaxed. The list leaves out further states, from −0.7 up."]}}